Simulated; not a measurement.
{"formula": "Ag3Sb", "space_group": "Pmmn", "property": "Mössbauer parameters", "of": {"nucleus": "121Sb"}, "method": {"name": "r²SCAN", "program": "dft", "known_error": "In our tests its isomer shifts missed 16 measured ones by 0.5 mm/s on average, and its quadrupole couplings missed 83 measured ones of various elements, three of them Sb's, by 10% in the median."}, "notes": ["The parameters are for atoms at rest. The coupling is eQVzz, for a tabulated quadrupole moment Q of −543 mb (Stone, IAEA, INDC(NDS)-0833, 2021).", "The isomer shift is against InSb, from the density at the nucleus by a straight line that is fitted to measured shifts. In our tests that line put InSb itself at +0.47 mm/s, and not at zero. How well it ranks similar crystals hasn't been tested.", "Spin–orbit coupling is left out, which can move the gradients at and beside Sb. In our tests it moved some heavy elements' by next to nothing, and Bi's in Bi₂Se₃ by over half."], "caution": "Some of these results are doubtful; see the notes after them.", "structure": {"origin_choice": 2, "cell": {"a": 4.872, "b": 5.999, "c": 5.327}, "sites": [["Ag", "2a", 0.25, 0.25, 0.1734], ["Ag", "4e", 0.25, 0.0016, 0.6534], ["Sb", "2b", 0.25, 0.75, 0.1711]], "relaxed_in": "r²SCAN", "starting_structure": "a measured one from the Crystallography Open Database"}, "values": {"sites": {"Sb": {"isomer_shift_mm_per_s": -1.17, "quadrupole_coupling_mm_per_s": -1.2, "Vzz_1e21_V_per_m2": 2.73, "asymmetry": 0.05, "Vzz_axis": "along c"}}}, "ground_state": {"method": "r²SCAN", "program": "dft", "energy_above_hull_meV_per_atom": 44, "magnetic_order": "none"}, "notes_on_the_results": {"notes": ["At Sb, a coarser mesh of k-points changes the quadrupole coupling by 0.11 mm/s.", "By Löwdin's projections, Sb's valence shell holds 1.81 s and 4.01 p electrons, of which the p orbital along the axis of Vzz holds 1.33 electrons, and the two across it 1.34 each on average. These counts move charge from anions to cations, so they compare only between sites with like neighbours, and to about 0.03 electron. So small an imbalance says little about the gradient. In a few test crystals an s electron was worth about −19 mm/s of shift, and a p electron +1."]}, "run_times": {"this_property": ["r²SCAN single point with electric field gradients, 2 runs (8 atoms): 8 s (1,188 k-points) and 24 s (2,548 k-points) on 16 vCPUs.", "r²SCAN single point (8 atoms, 560 k-points): 24 s on 4 vCPUs (AMD EPYC).", "Together these used 10 vCPU-minutes."]}}